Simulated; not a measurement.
{"material": "BaRh2Ge2", "space_group": "I4/mmm (139)", "method": "Plane-wave PAW DFT in our DFT code, on a perfect, fully ordered crystal, which may really be disordered, or stable only at another pressure or temperature. The main method, r²SCAN, relaxed it at 0 K within its space group, and searched its primitive cell for a lower electronic or magnetic state. Its Fermi surface is in r²SCAN, PBEsol, LAK (the meta-GGA of Lebeda, Aschebrock and Kümmel), HSE06 and r²SCAN with spin–orbit coupling, all from that structure and any moments, with no further search. Spin–orbit coupling is left out unless it's named. The interpolated bands were cut into sheets at a row of energies, for a thermal mean at 295 K, and Chambers's formula was summed over the electrons' semiclassical orbits on them, without magnetic breakdown. Except in any section on phonons, the scattering isn't calculated. Every state is assumed to have either the same mean free path λ or the same relaxation time, whose size then cancels from the weak-field Hall coefficient.", "definitions": "The Hall tensor R is that of E = (R B) × J, and is negative for electrons. Its mean is a third of its trace. The Hall density is 1/|eR|, from that mean, and counts the carriers only for a single round pocket. ρλ is the resistivity times an equal path, and its mean is that of the mean conductivity. The Hall mobility is the size of the mean R over the mean resistivity, so in an anisotropic metal it mixes directions. It's left out where the anisotropy is extreme, or puts it above the mobility for every choice of axes. The ballistic conductance is per area of the named plane. x lies along a, y in the plane of a and b, and z at right angles to both.", "tests": "Our tests, as shares of a Hall tensor's largest component (or of 0.5e-10 m³/C, if that is more), for assumed scattering: in the main method, finer meshes and sheets moved about 4,000 metals' tensors at 0 K by a median 0.3%, about one in 100 by over 10%, and the worst by 56%. Our own sum over the triangles stands in for the orbits where the usual sheets failed, where ρλ differs over tenfold between directions, or where the tensors at 0 and 295 K lie very far apart. In PBEsol, VASP with BoltzTraP2 repeated 131 cells of up to 8 atoms within a median 2.5% for equal paths and 5% for equal times, though a tenth were over about 20% off, and the worst 73%. The finer settings moved the mean transverse magnetoresistance at 100 T nm by a median 0.3% of itself and up to 20%, where it's over 0.001%. HSE06's k-mesh is twice as coarse as the others', and neither it nor the phonons' meshes were tested.", "lab_check": "Our Hall coefficients missed their lab check, which was fixed beforehand for equal paths. In 15 nonmagnetic compounds at room temperature, two of them silicides and none an aluminide, the main method's differed from the measured ones by a median 59%, with one sign wrong, and 5 of 14 elements' signs were wrong too. For equal times the compounds' differed by 57%, with no sign wrong. With the phonons' own scattering they differed by 39%, with no sign wrong, in the 14 that gave a value. Most of the measurements are of films or were read off figures, and three doubtful ones were left out. Other studies of three of our worst misses, which we looked for only afterwards, differ from those used by up to tenfold and lie nearer to ours, so these figures may overstate our errors up to twofold.", "series": ["Crystals in I4/mmm with 2 Ge, 2 Rh and 1 X in the primitive cell: Hall coefficients", "Crystals in I4/mmm with 1 Ba, 2 Ge and 2 X in the primitive cell: Hall coefficients", "Crystals in I4/mmm with 1 Ba, 2 Rh and 2 X in the primitive cell: Hall coefficients"], "doubts": ["Some of these results are doubtful; see the notes after them."], "with_the_phonons'_scattering": "Its phonons weren't calculated, so its stability is unchecked too.", "Hall_coefficient_at_295_K_for_assumed_scattering_1e-10_m3_C": {"r²SCAN": {"equal_mean_free_paths": {"field along a": 7.75, "field along c": -18.7, "mean": -1.08}, "equal_relaxation_times": {"field along a": 10.8, "field along c": -12.6, "mean": 3.0}}, "PBEsol": {"equal_mean_free_paths": {"field along a": 7.43, "field along c": -18.1, "mean": -1.06}, "equal_relaxation_times": {"field along a": 10.4, "field along c": -12.2, "mean": 2.87}}, "LAK": {"equal_mean_free_paths": {"field along a": 8.07, "field along c": -18.2, "mean": -0.7}, "equal_relaxation_times": {"field along a": 11.2, "field along c": -11.5, "mean": 3.6}}, "HSE06": {"equal_mean_free_paths": {"field along a": 8.79, "field along c": -11.0, "mean": 2.21}, "equal_relaxation_times": {"field along a": 11.7, "field along c": -6.33, "mean": 5.7}}, "r²SCAN with spin–orbit coupling": {"equal_mean_free_paths": {"field along a": 7.65, "field along c": -18.6, "mean": -1.09}, "equal_relaxation_times": {"field along a": 10.6, "field along c": -12.5, "mean": 2.9}}}, "its_mean_for_equal_paths": {"sign": "The methods disagree on its sign.", "range_across_methods_1e-10_m3_C": 3.3, "as_percent_of_their_mean_size": 270.0, "equal_times_give_the_opposite_sign_in": ["r²SCAN", "PBEsol", "LAK", "r²SCAN with spin–orbit coupling"]}, "from_that_mean": {"HSE06": {"sign": "as of holes", "Hall_density_1e22_per_cm3": 2.83, "Hall_density_per_atom": 0.605, "Hall_mobility_for_each_nm_of_path_cm2_V_s": 0.675}}, "by_band_in_r²SCAN_for_equal_paths": {"about": "The bands near the Fermi level, upwards in energy, but for those with next to no part. Two that a screw axis sticks together on a face of the zone count as one.", "bands": [{"percent_of_the_conductivity": 0.0, "part_of_the_mean_Hall_coefficient_1e-10_m3_C": 0.021}, {"percent_of_the_conductivity": 1.1, "part_of_the_mean_Hall_coefficient_1e-10_m3_C": 0.897}, {"percent_of_the_conductivity": 53.6, "part_of_the_mean_Hall_coefficient_1e-10_m3_C": 5.92}, {"percent_of_the_conductivity": 44.9, "part_of_the_mean_Hall_coefficient_1e-10_m3_C": -7.53}, {"percent_of_the_conductivity": 0.4, "part_of_the_mean_Hall_coefficient_1e-10_m3_C": -0.394}]}, "magnetoresistance": {"about": "The rise of the resistivity in a field, in % and to no finer than 0.001, for equal paths. It depends only on the field times the path. A mean is over fields and currents along x, y and z. These values have no lab check.", "transverse_mean": {"r²SCAN": {"100 T nm": 0.86, "1000 T nm": 20.0}, "PBEsol": {"100 T nm": 0.8, "1000 T nm": 21.0}, "LAK": {"100 T nm": 0.84, "1000 T nm": 20.0}, "HSE06": {"100 T nm": 0.53, "1000 T nm": 16.0}, "r²SCAN with spin–orbit coupling": {"100 T nm": 0.81, "1000 T nm": 20.0}}, "longitudinal_mean": {"r²SCAN": {"100 T nm": 0.22, "1000 T nm": 5.5}, "PBEsol": {"100 T nm": 0.24, "1000 T nm": 6.2}, "LAK": {"100 T nm": 0.23, "1000 T nm": 5.6}, "HSE06": {"100 T nm": 0.15, "1000 T nm": 4.7}, "r²SCAN with spin–orbit coupling": {"100 T nm": 0.19, "1000 T nm": 5.2}}, "in_r²SCAN_at_100_T_nm": {"field along x": {"current along x": 0.26, "current along y": 0.61, "current along z": 0.63}, "field along y": {"current along x": 0.61, "current along y": 0.26, "current along z": 0.63}, "field along z": {"current along x": 1.4, "current along y": 1.4, "current along z": 0.15}}}, "Fermi_surface": {"r²SCAN": {"rho_lambda_1e-16_ohm_m2": {"along a": 36.4, "along c": 24.2, "mean": 31.2}, "mean_speed_1e5_m_s": 6.34, "ballistic_conductance_1e15_S_m2": {"(001)": 0.267, "(100)": 0.204, "(110)": 0.208, "(101)": 0.23, "(111)": 0.219}}, "PBEsol": {"rho_lambda_1e-16_ohm_m2": {"along a": 35.6, "along c": 23.5, "mean": 30.4}, "mean_speed_1e5_m_s": 5.95, "ballistic_conductance_1e15_S_m2": {"(001)": 0.278, "(100)": 0.21, "(110)": 0.215, "(101)": 0.235, "(111)": 0.225}}, "LAK": {"rho_lambda_1e-16_ohm_m2": {"along a": 36.6, "along c": 24.1, "mean": 31.2}, "mean_speed_1e5_m_s": 6.45, "ballistic_conductance_1e15_S_m2": {"(001)": 0.269, "(100)": 0.203, "(110)": 0.208, "(101)": 0.229, "(111)": 0.218}}, "HSE06": {"rho_lambda_1e-16_ohm_m2": {"along a": 39.5, "along c": 24.4, "mean": 32.7}, "mean_speed_1e5_m_s": 7.49, "ballistic_conductance_1e15_S_m2": {"(001)": 0.262, "(100)": 0.188, "(110)": 0.193, "(101)": 0.216, "(111)": 0.205}}, "r²SCAN with spin–orbit coupling": {"rho_lambda_1e-16_ohm_m2": {"along a": 36.3, "along c": 24.3, "mean": 31.1}, "mean_speed_1e5_m_s": 6.3, "ballistic_conductance_1e15_S_m2": {"(001)": 0.267, "(100)": 0.204, "(110)": 0.208, "(101)": 0.23, "(111)": 0.219}}}, "at_0_K": {"Hall_coefficient_1e-10_m3_C": {"r²SCAN": {"equal_mean_free_paths": {"field along a": 8.33, "field along c": -18.8, "mean": -0.705}, "equal_relaxation_times": {"field along a": 11.0, "field along c": -13.0, "mean": 3.01}}}, "largest_change_of_a_component_with_finer_meshes_and_sheets_in_r²SCAN": {"equal_mean_free_paths": {"1e-10_m3_C": 0.01, "percent_of_the_largest_component": 0.1}, "equal_relaxation_times": {"1e-10_m3_C": 0.013, "percent_of_the_largest_component": 0.1}}}, "copper_calculated_likewise": {"Hall_coefficient_at_295_K_1e-10_m3_C": {"with_the_phonons'_scattering": {"r²SCAN": -0.399, "PBEsol": -0.389, "RPBE": -0.477}, "equal_mean_free_paths": {"r²SCAN": -0.357, "PBEsol": -0.358, "LAK": -0.35, "HSE06": -0.375}, "equal_relaxation_times": {"r²SCAN": -0.452, "PBEsol": -0.453, "LAK": -0.444, "HSE06": -0.472}}, "transverse_magnetoresistance_at_100_T_nm_percent": {"r²SCAN": 0.027, "PBEsol": 0.027, "LAK": 0.027, "HSE06": 0.028}}, "structure_in_r²SCAN": {"conventional_cell": {"lengths_A": [4.1844, 4.1844, 12.2217], "angles_deg": [90.0, 90.0, 90.0]}, "primitive_vectors_A": [[-2.0922, 2.0922, 6.1109], [2.0922, -2.0922, 6.1109], [2.0922, 2.0922, -6.1109]], "fractional_sites": [["Ba", 0.0, 0.0, 0.0], ["Rh", 0.75, 0.25, 0.5], ["Rh", 0.25, 0.75, 0.5], ["Ge", 0.3514, 0.3514, 0.0], ["Ge", 0.6486, 0.6486, 0.0]]}, "notes_on_the_results": {"doubts": ["The mean Hall coefficient's sign depends on the scattering: r²SCAN's for equal paths is the opposite of that for equal times, and so may be wrong.", "In r²SCAN its bands' parts of the mean Hall coefficient for equal paths nearly cancel, so unequal scattering could change even its sign."]}, "run_times": ["r²SCAN relaxation of the crystal, with a search for lower electronic states, in our DFT code (5 atoms): 268 s on 32 vCPUs (AMD EPYC).", "r²SCAN Fermi sheets at 295 K, with their orbits in a magnetic field, in our DFT code (5 atoms): 152 s on 16 vCPUs (Intel Xeon).", "r²SCAN Fermi sheets at 0 K, with their orbits in a magnetic field, in our DFT code, 2 runs (5 atoms): 20 to 51 s each on 16 vCPUs (AMD EPYC).", "PBEsol Fermi sheets at 295 K, with their orbits in a magnetic field, in our DFT code (5 atoms): 121 s on 16 vCPUs (Intel Xeon).", "LAK Fermi sheets at 295 K, with their orbits in a magnetic field, in our DFT code (5 atoms): 166 s on 16 vCPUs (AMD EPYC 9755).", "HSE06 Fermi sheets at 295 K, with their orbits in a magnetic field, in our DFT code (5 atoms): 106 s on 16 vCPUs (AMD EPYC).", "r²SCAN with spin–orbit coupling Fermi sheets at 295 K, with their orbits in a magnetic field, in our DFT code (5 atoms): 148 s on 16 vCPUs (Intel Xeon)."]}